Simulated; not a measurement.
{"formula": "Na3OsO5", "space_group": "P3_121", "property": "magnetic ground state among collinear orders", "method": {"name": "r²SCAN", "program": "dft", "known_error": "On insulators without a U in our tests, it told rightly whether a magnet has a net moment or is an antiferromagnet in 124 of 135, missed measured ordered moments by 0.4 μB on average, and gave an order to 9 of 22 that really have none. Its competing phases and elements may have used one too. Put on one zero, their energies agreed within 0.13 meV per atom in nine of ten, but about one magnetic run in fifty ended in another state."}, "notes": ["The moments are spins alone, and a site's is that within a sphere whose radius is about 0.4 of its atom's shortest bond. That holds only a third to three quarters of a 4d or 5d ion's spin.", "A label such as O2 counts that element's sites, in the structure's order.", "The values with spin–orbit coupling rest on a further run, with no atom moved and the spins started along c. All the others leave it out.", "The magnetic orders were compared without spin–orbit coupling, which is strong on Os, and can change which is lowest."], "caution": "Some of these results are doubtful; see the notes after them.", "structure": {"cell": {"a": 5.514, "c": 13.358}, "sites": [["Na", "3a", 0.2721, 0, "1/3"], ["Na", "6c", 0.0964, 0.3843, 0.919], ["Os", "3b", 0.3903, 0, "5/6"], ["O", "3b", 0.7084, 0, "5/6"], ["O", "6c", 0.1622, 0.8395, 0.9403], ["O", "6c", 0.1712, 0.6601, 0.7688]], "relaxed_in": "r²SCAN", "starting_structure": "a calculated one from the Materials Project"}, "values": {"magnetic_order": "antiferromagnetic", "kind_of_order_is_decided_in_this_method": true, "net_moment_μB_per_formula_unit": 0.0, "site_moments_μB": {"Os": [0.35, -0.35], "O2": [0.04, -0.04], "O3": [0.09, -0.09]}, "with_spin_orbit": {"sizes_of_spin_moments_μB": {"Os": 0.33}}, "without_it_on_the_same_k_points": {"sizes_of_spin_moments_μB": {"Os": 0.35}}, "list_of_orders": [{"order": "the ground state's order (spins opposed in all of the Os–Os pairs at 5.34 Å, none at 5.51 Å and all at 5.81 Å)", "energy_meV_per_magnetic_atom": -4.9}, {"order": "spins opposed in 2/3 of the Os–Os pairs at 5.34 Å, none at 5.51 Å and 2/3 at 5.81 Å", "energy_meV_per_magnetic_atom": -3.3}, {"order": "spins opposed in 1/3 of the Os–Os pairs at 5.34 Å, 2/3 at 5.51 Å and all at 5.81 Å", "energy_meV_per_magnetic_atom": -1.0}, {"order": "parallel spins", "energy_meV_per_magnetic_atom": 0}]}, "ground_state": {"method": "r²SCAN", "program": "dft", "energy_above_hull_meV_per_atom": 0}, "notes_on_the_results": {"notes": ["By their coarse meshes of k-points, the list's energies can be several meV off.", "Spins are opposed in all of the Os–Os pairs at 5.34 Å and in none at 5.51 Å. The spins form alternating (001) layers, 4.5 Å apart.", "This is the lowest state found from eight collinear starts. The list's distances and energies, per Os, are from rougher runs with fewer k-points, on the structure relaxed from parallel spins. With the full k-points, and relaxed only where that promised a gain, this state lies 4.9 meV per Os below parallel spins. Relaxing this order promised next to no gain, so its structure is the one to which the parallel start relaxed. The list leaves out further states, from +0.4 up.", "Without a U, the gap in r²SCAN of a compound with moments on an open d shell can be several times too narrow."]}}